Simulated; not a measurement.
{"formula": "Tm4Ni2InGe4", "space_group": "C2/m", "property": "electric field gradients and quadrupole couplings", "method": {"name": "r²SCAN", "program": "our DFT code", "known_error": "In our tests on 74 crystals, 83 quadrupole couplings of various elements lay typically 10% from the measured ones, and within 25% four times in five, though small ones can be far off."}, "notes": ["The gradients are for atoms at rest. Vzz is the tensor's principal value of largest size. A coupling is the size of eQVzz/h, for the isotope's tabulated quadrupole moment Q (Stone, IAEA, INDC(NDS)-0833, 2021). A site's number counts its element's sites in the structure's order.", "Spin–orbit coupling is left out, which can move the gradients at and beside In. In our tests it moved some heavy elements' by next to nothing, and Bi's in Bi₂Se₃ by over half.", "The gradient at Ni is less sure than the known error says. In our repeats of gradients over 0.3 × 10²¹ V/m² that passed our other checks, our DFT code's and VASP's sizes differed by over a quarter at 17 of 48 sites of Ni and 12 of 44 of Ir, against 4% of all others.", "In our tests on five metals of lanthanides with 4f in the core, each relaxed in both codes, our DFT code's and VASP's gradients at atoms other than the lanthanide and Pt differed by up to a quarter, and small ones and their asymmetries by more.", "Any hyperfine field from the 4f moments of Tm is left out.", "The remaining notes are on the crystal's structure and ground state.", "Tm is calculated as trivalent, with its 4f electrons held in the core, so their moment and levels are left out. Its PAW file is pslibrary's, regenerated with an added f projector that was set by agreement with VASP."], "caution": "Some of these results are doubtful; see the notes after them.", "structure": {"cell": {"a": 15.249, "b": 4.169, "c": 6.929, "beta": 108.68}, "sites": [["Tm", "4i", 0.3442, 0, 0.0623], ["Tm", "4i", 0.4072, 0, 0.6071], ["Ni", "4i", 0.2166, 0, 0.6455], ["In", "2a", 0, 0, 0], ["Ge", "4i", 0.065, 0, 0.6631], ["Ge", "4i", 0.2031, 0, 0.2698]], "relaxed_in": "r²SCAN", "starting_structure": "a measured one from the Crystallography Open Database"}, "values": {"sites": {"Tm1": {"Vzz_1e21_V_per_m2": null}, "Tm2": {"Vzz_1e21_V_per_m2": null}, "Ni": {"Vzz_1e21_V_per_m2": -2.53, "asymmetry": 0.55, "isotope": "61Ni", "quadrupole_coupling_size_MHz": 9.91, "highest_NQR_line_MHz": 5.19}, "In": {"Vzz_1e21_V_per_m2": -7.21, "asymmetry": 0.4, "Vzz_axis": "along b", "isotope": "115In", "quadrupole_coupling_size_MHz": 135, "highest_NQR_line_MHz": 22.1}, "Ge1": {"Vzz_1e21_V_per_m2": -8.3, "asymmetry": 0.7, "isotope": "73Ge", "quadrupole_coupling_size_MHz": 39.3, "highest_NQR_line_MHz": 6.29}, "Ge2": {"Vzz_1e21_V_per_m2": 9.38, "asymmetry": 0.18, "isotope": "73Ge", "quadrupole_coupling_size_MHz": 44.5, "highest_NQR_line_MHz": 7.39}}}, "ground_state": {"method": "r²SCAN", "program": "our DFT code", "energy_above_hull_meV_per_atom": 0, "magnetic_order_without_4f_moments": "none"}, "notes_on_the_results": {"notes": ["In 10²¹ V/m², Vzz comes out as −12.8 (asymmetry 0.57) at Tm1 and +7.88 (asymmetry 0.54) at Tm2. That isn't given as a value, since the 4f electrons are frozen as a round shell, which leaves out their own gradient.", "By Löwdin's projections, In's p orbital along the axis of Vzz holds 0.89 electrons, and the two across it 0.67 each on average. These counts move charge from anions to cations, so they compare only between sites with like neighbours, and to about 0.03 electron. In our tests such counts followed large changes of a gradient, but not always those of about 10%.", "At Ni, Ge1 and Ge2, a coarser mesh of k-points may change the gradient by up to a quarter, or by 0.04 × 10²¹ V/m² where it is small."]}, "run_times": {"this_property": ["Our DFT code, r²SCAN single point with electric field gradients, 2 runs (11 atoms): 20 s (432 k-points) and 29 s (972 k-points) on 16 vCPUs (AMD EPYC).", "Our DFT code, r²SCAN single point (11 atoms, 432 k-points): 25 s on 16 vCPUs (AMD EPYC).", "Together these used 20 vCPU-minutes."]}}